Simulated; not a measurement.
{"formula": "Ba2Sr2BiSbO", "space_group": "I4mm", "property": "spin–orbit splittings at the band edges", "method": {"name": "r²SCAN with spin–orbit coupling", "program": "dft", "known_error": "In our tests on 11 semiconductors with no atom heavier than tellurium, r²SCAN's split-off energies were typically 5% under the measured ones (in Carrier and Wei, arXiv:cond-mat/0403409), while its gaps are usually too narrow, and its spin splittings have had only one test against measurement (Sakano et al., arXiv:1205.3005)."}, "notes": ["The bands, and so the gap, were made self-consistent with spin–orbit coupling, with no atom moved.", "Coordinates of k are in the reciprocal axes of the conventional cell.", "The remaining notes are on the crystal's structure and ground state.", "The ground state's two gaps alone don't show whether spin–orbit coupling has inverted the bands.", "Without spin–orbit coupling, the gap in r²SCAN+rVV10 of a compound of Pb, Bi or Po can be far wider than the real one, as it is in PbTe and Bi₂Te₃.", "With spin–orbit coupling a gap in r²SCAN+rVV10 is usually too narrow, unless the bands are inverted, so it needn't be nearer the real one than the gap without."], "caution": "Some of these results are doubtful; see the notes after them.", "values": {"r²SCAN_gap_without_the_coupling_eV": 0.82, "r²SCAN_gap_with_the_coupling_eV": 0.4, "valence_top_at": "zone-boundary point k = (0, 0, 1)", "conduction_bottom_at": "zone-boundary point k = (0, 0, 1)", "valence_spin_splitting_meV": 0, "valence_spin_splitting_coefficient_α_eV_Å": "under 0.05", "conduction_spin_splitting_meV": 0, "conduction_spin_splitting_coefficient_α_eV_Å": "under 0.05"}, "structure": {"cell": {"a": 5.078, "c": 18.033}, "sites": [["Ba", "2a", 0, 0, 0], ["Ba", "2a", 0, 0, 0.3345], ["Sr", "4b", 0, 0.5, 0.1631], ["Bi", "2a", 0, 0, 0.798], ["Sb", "2a", 0, 0, 0.5322], ["O", "2a", 0, 0, 0.1591]], "relaxed_in": "r²SCAN+rVV10", "starting_structure": "a calculated one from the Open Quantum Materials Database"}, "ground_state": {"method": "r²SCAN+rVV10", "program": "dft", "energy_above_hull_meV_per_atom": 0, "magnetic_order": "none"}, "notes_on_the_results": {"notes": ["In so narrow a gap the coupling may have inverted the bands, which this calculation doesn't check.", "Without the coupling, neither edge is a threefold level that lies clear of the other bands, so no split-off energy is given.", "Spins at the valence edge: the band's two branches lie within 1 meV of each other. Near the zone-boundary point k = (0, 0, 1) they have no splitting that is linear in k, or one with a coefficient under 0.05 eV Å. The fit gives about 0.036, which is too small to be resolved here.", "Spins at the conduction edge: the band's two branches lie within 1 meV of each other. Near the zone-boundary point k = (0, 0, 1) they have no splitting that is linear in k, or one with a coefficient under 0.05 eV Å. The fit gives about 0.047, which is too small to be resolved here."]}, "run_times": {"this_property": ["r²SCAN single point, 2 runs (7 atoms): 9 s (75 k-points) and 15 s (243 k-points) on 4 vCPUs (AMD EPYC).", "r²SCAN single point with band energies, 2 runs (7 atoms, 100 k-points): 12 s (bands at 3 k-points) and 21 s (bands at 61 k-points) on 4 vCPUs (AMD EPYC).", "r²SCAN+SOC single point with band energies (7 atoms, 64 k-points, with a search for the band edges over many further k-points): 25 s on 16 vCPUs (AMD EPYC).", "Together these used 10 vCPU-minutes."]}}